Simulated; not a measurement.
{"formula": "Au6Zn2Al", "space_group": "C2/m", "property": "Bader charges", "method": {"name": "r²SCAN, with Bader's analysis of the density", "program": "our DFT code", "known_error": "In our tests on over 100 crystals, our DFT code's and VASP's mean charges of an element differed by 0.01 e in the median, and by about 0.3 e at most, in perchlorates, where our DFT code's match a calculation with all the electrons."}, "notes": ["Sites are numbered by element in the order of the structure's list, and are given only where an element's atoms differ by 0.05 e or more.", "A Bader charge is not an oxidation state: in a salt it's usually smaller, and in an alloy it also counts how the atoms share the space.", "Our own script averages the atoms' charges, and gives any maximum of the density on a bond between two like atoms of a non-metal or metalloid to those atoms.", "Electrons between the atoms, as in an electride, count as an atom's unless the density has a maximum there.", "The values leave out spin–orbit coupling."], "caution": "The crystal's structure or ground state is in some doubt; see the notes after the results.", "structure": {"cell": {"a": 9.426, "b": 4.155, "c": 9.488, "beta": 127.25}, "sites": [["Au", "4i", 0.1878, 0, 0.876], ["Au", "4i", 0.324, 0, 0.3408], ["Au", "4i", 0.4361, 0, 0.7844], ["Zn", "4i", 0.1127, 0, 0.4502], ["Al", "2a", 0, 0, 0]], "relaxed_in": "r²SCAN", "starting_structure": "a calculated one from the Alexandria database"}, "values": {"mean_charges_e": {"Au": -0.52, "Zn": 0.62, "Al": 1.91}, "charges_of_unlike_sites_e": {"Au1": -0.45, "Au2": -0.52, "Au3": -0.6}, "mean_basin_volumes_Å3": {"Au": 19.6, "Zn": 11.7, "Al": 6.8}}, "ground_state": {"method": "r²SCAN", "program": "our DFT code", "energy_above_hull_meV_per_atom": 22, "magnetic_order": "none"}, "notes_on_the_results": {"notes": ["The remaining notes are on the crystal's structure and ground state.", "The crystal's relaxation moved far from the starting structure."]}, "run_times": {"this_property": ["Our DFT code, r²SCAN single point with Bader charges (9 atoms, 576 k-points): 16 s on 16 vCPUs (AMD EPYC)."]}}